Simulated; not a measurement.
{"formula": "SrMn(SeO4)2", "space_group": "R-3", "property": "magnetic ordering temperature, exchange couplings and magnons", "method": {"name": "r²SCAN+U (U = 1.7 eV on Mn) fit to collinear orders' energies, with a classical Monte Carlo", "program": "The DFT code and UppASD 6.0.2", "known_error": "On oxides and fluorides with a U it was mostly too low, and came within a quarter of the measured ordering temperature for 7 of 9 in our first test but only 1 of 11 in a second, where it gave 0.1 to 2 times the measured one, and it was far too high for a ferromagnetic iodide."}, "notes": ["These values belong to the calculated collinear order, which may well not be the real one, and another order would have others.", "The couplings are from the energies of collinear orders, with the relaxed crystal held. 6 runs were made, in cells of up to 24 atoms. The k-meshes have 36 to 49 points.", "They are fitted to E = −Σ J e·e over pairs of unit vectors, so a positive J favours parallel spins. There are 3 couplings, out to 9.3 Å, which take in those of longer bonds. The fit has no separate term for one bond within that reach. They have as many terms as there are energies, so nothing tests the fit.", "The Curie–Weiss temperature is much rougher than an ordering temperature, and can have the wrong sign where couplings compete.", "A coupling's neighbours are the number of such pairs that an atom of its first site has, on average.", "With the same couplings, quantum spins S would have mean-field and Curie–Weiss temperatures (S + 1)/S times as large as these classical ones.", "With a U the couplings and magnons may still be too strong. Classical spins order too low, which can hide that in the temperature.", "The remaining notes are on the crystal's structure and ground state.", "In our tests on oxides of divalent Mn or Ni, the gap in r²SCAN with a U was mostly too narrow, by up to 1.8 eV.", "r²SCAN+U can choose the wrong magnetic order, or give one to a crystal that really has none."], "caution": "The crystal's structure or ground state is in some doubt; see the notes after the results.", "values": {"curie_temperature_K": 1.7, "mean_field_temperature_K": 2.6, "curie_weiss_temperature_K": 2.6, "model_keeps_the_order": true, "magnon_bandwidth_meV": 0.4, "spin_wave_stiffness_meV_Å2": 0.93, "exchange_stiffness_pJ_per_m": 0.01, "mean_spins_with_what_they_induce_μB": {"Mn": 5.0}, "chief_couplings": [{"pair": "Mn–Mn", "distance_Å": 5.02, "neighbours": 6, "J_meV": 0.11}, {"pair": "Mn–Mn", "distance_Å": 7.84, "neighbours": 6, "J_meV": 0.01}, {"pair": "Mn–Mn", "distance_Å": 9.31, "neighbours": 6, "J_meV": 0.0}]}, "structure": {"cell": {"a": 5.021, "c": 21.846}, "sites": [["Sr", "3a", 0, 0, 0], ["Mn", "3b", 0, 0, 0.5], ["Se", "6c", 0, 0, 0.2483], ["O", "6c", 0, 0, 0.3237], ["O", "18f", 0.009, 0.3188, 0.7735]], "relaxed_in": "r²SCAN+U (U = 1.7 eV on Mn)", "starting_structure": "a calculated one from the Alexandria database"}, "ground_state": {"method": "r²SCAN+U", "program": "dft", "energy_above_hull_meV_per_atom": 81, "magnetic_order": "ferromagnetic", "kind_of_order_is_decided_in_this_method": false}, "notes_on_the_results": {"notes": ["All of one atom's couplings add up to: Mn +0.67 meV.", "In the model this order is stable against every small turn, so no spiral, canting or other order lies lower.", "The magnons are from linear spin-wave theory without anisotropy. Their stiffness is the geometric mean of three principal values that run from 0.30 to 1.6 meV Å².", "The remaining notes are on the crystal's structure and ground state.", "The magnetic order is undecided, since the lowest states are too close to rank with confidence.", "The gap depends on the order: in r²SCAN+U and on the same k-points, another state, with opposed spins and no net moment, has a gap that is 0.12 eV wider."]}, "run_times": {"this_property": ["r²SCAN+U single point, 6 runs (24 atoms, spin-polarised): from 8 s (49 k-points) to 16 s (36 k-points) on 16 vCPUs (AMD EPYC), summing to 64 s.", "UppASD, classical Heisenberg Monte Carlo temperature scan with the model's ground state and spin waves (1 spin and 9 couplings per cell, supercells of some thousands of spins): 20 s on 16 vCPUs (AMD EPYC).", "Together these used 22 vCPU-minutes."]}}